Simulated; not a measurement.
{"material": "amorphous Al₇₀Si₃₀ oxynitride with 39% N", "nominal_atomic_percent": {"Al": 29.4, "N": 22.62, "O": 35.38, "Si": 12.6}, "how_its_cells_were_made": "The learned potential PET-MAD-S 1.6 cooled 6 melts of about 100 atoms (starting temperature 3800 to 4200 K) at 83 to 91 K/ps, with its pressure corrected to DFT's, to 45% of their starting temperature, and then to 300 K in a few ps. VASP, in r²SCAN+rVV10 without spin, then relaxed each glass's atoms and volume at 0 K. Springs kept the hot anions from pairing. So fast a quench leaves more disorder than a real glass has, and the composition may really crystallise or unmix.", "cell": "Number 3 of 6. One cell's values scatter about the glass's.", "atoms_in_the_cell": {"Al": 29, "N": 23, "O": 35, "Si": 13}, "structure": {"method": "A learned potential's quench, last relaxed in r²SCAN+rVV10 by our DFT code.", "cubic_cell_side_angstrom": 10.3, "positions_angstrom": {"Al": [[9.58, 5.3, 4.79], [0.76, 7.69, 8.66], [6.96, 7.16, 5.55], [6.32, 4.12, 8.19], [2.06, 5.76, 6.15], [0.95, 2.03, 1.61], [7.48, 3.99, 5.59], [2.6, 10.21, 7.96], [7.94, 9.75, 5.52], [8.61, 4.11, 2.49], [7.23, 1.37, 2.69], [1.38, 9.94, 0.35], [6.37, 1.64, 7.22], [7.97, 8.43, 8.41], [2.69, 6.99, 0.91], [2.08, 8.97, 3.01], [7.92, 7.45, 2.83], [9.97, 0.23, 8.06], [9.47, 5.6, 7.77], [0.64, 10.0, 5.4], [3.74, 1.26, 1.95], [3.56, 2.77, 6.86], [1.81, 5.06, 8.79], [2.95, 2.37, 9.81], [0.71, 3.08, 6.61], [4.96, 0.52, 4.73], [7.71, 0.8, 9.84], [3.13, 4.14, 1.71], [9.99, 2.98, 9.4]], "N": [[0.52, 9.18, 3.83], [8.7, 0.73, 3.66], [3.21, 7.5, 3.22], [0.85, 1.83, 4.95], [5.7, 6.5, 4.33], [1.0, 5.91, 4.6], [4.43, 6.67, 0.29], [9.49, 9.97, 6.44], [0.2, 0.39, 1.48], [4.13, 9.2, 7.91], [6.09, 4.32, 10.19], [4.81, 4.48, 2.39], [3.2, 4.27, 9.98], [2.5, 2.6, 2.59], [1.13, 9.54, 8.85], [7.14, 3.03, 2.16], [2.27, 4.09, 7.07], [6.34, 0.55, 8.66], [4.69, 9.0, 4.99], [5.92, 8.22, 2.22], [3.7, 1.8, 5.28], [5.41, 0.66, 2.88], [8.76, 3.55, 4.41]], "O": [[1.17, 2.69, 0.02], [9.9, 4.44, 6.44], [7.2, 0.28, 1.17], [6.41, 8.26, 9.51], [8.02, 5.77, 5.93], [0.1, 4.6, 8.94], [3.39, 5.06, 4.42], [2.83, 0.29, 3.3], [8.74, 9.85, 9.15], [2.92, 1.62, 8.19], [8.48, 2.29, 9.76], [7.17, 8.38, 6.85], [5.85, 3.96, 4.99], [7.24, 6.53, 0.82], [5.1, 5.44, 8.14], [2.24, 9.6, 6.26], [2.73, 0.83, 0.49], [0.12, 1.98, 7.9], [4.63, 2.36, 0.82], [2.03, 8.59, 1.25], [8.63, 5.85, 3.23], [8.87, 8.62, 2.0], [0.96, 6.43, 7.42], [5.12, 2.84, 7.65], [4.85, 9.71, 0.35], [1.77, 6.67, 9.72], [9.29, 7.29, 8.56], [7.84, 5.21, 8.65], [7.73, 8.31, 4.42], [6.53, 0.72, 5.68], [8.89, 4.61, 0.79], [7.42, 3.11, 7.11], [2.11, 5.57, 2.0], [3.26, 7.06, 6.3], [10.06, 2.91, 2.54]], "Si": [[5.02, 4.95, 4.02], [9.71, 9.82, 2.7], [9.65, 2.18, 4.01], [5.75, 3.48, 1.39], [2.44, 1.79, 4.15], [4.61, 5.24, 9.67], [7.65, 5.15, 10.28], [5.82, 9.85, 1.67], [4.81, 7.81, 3.75], [3.69, 8.58, 6.33], [2.31, 6.06, 3.6], [5.87, 7.42, 0.63], [5.34, 9.58, 9.01]]}}, "density": {"method": "The volume that VASP's r²SCAN+rVV10 gave after the learned potential's quench.", "known_error": "It was 4% from the measured density (root mean square) in 45 oxide glasses and dense films.", "g_per_cm3": 3.08}, "thermal_conductivity": {"method": "Calculated by the harmonic theory of Allen and Feldman, in r²SCAN+rVV10 without spin, by our plane-wave PAW DFT code. That relaxed the cell's atoms again at its volume, to 0.003 eV/Å, and found its force constants by perturbation theory, at 500 eV and Γ. They were interpolated to 4×4×4 wavevectors, with the long-ranged forces of the Born charges. A mode's diffusivity sums its couplings to the others by the heat flux, and we gave that sum's delta function a Gaussian's standard deviation of 1.6 meV, which is four spacings of the lower half of the modes. The modes have Bose–Einstein statistics, and the structure is frozen at every temperature. Anharmonicity, the long free paths of sound waves, any electrons' heat and a film's interfaces are left out.", "known_error": "It usually reads low, and it failed its check on films. For about 55 bulk oxide glasses at room temperature, it gave a median 0.8 of the measured value, and 0.65 to 1.1 for eight in ten. About a quarter of those were measured as diffusivities, which we multiplied by our own heat capacities. For 19 oxide and nitride films the median was 0.8 too, but that range was 0.5 to 1.6, and it predicted the changes between one laboratory's films no better than assuming none. In–Zn and In–Ga–Zn oxides read 0.45 to 0.75, and no oxide of Hf or Zr could be checked. Other temperatures are nearly unchecked, and the cold values can be much lower still, as Si₃N₄'s was at 100 K.", "cautions": ["Some of these results are doubtful; see the notes after them."], "at_300_k_w_per_m_k": 1.4, "along_x_y_and_z_at_300_k_w_per_m_k": [1.38, 1.39, 1.42], "by_temperature_w_per_m_k": {"100 K": 0.52, "150 K": 0.838, "200 K": 1.08, "250 K": 1.26, "300 K": 1.4, "400 K": 1.57, "500 K": 1.67, "600 K": 1.74}, "notes_on_the_results": {"cautions": ["In this cell, halving or doubling the Gaussian changes the value at 100 K by 13%."]}}, "dielectric_response": {"method": "Perturbation theory in r²SCAN+rVV10 by our DFT code, on a shifted 2×2×2 mesh, with the ions' part from the harmonic modes at Γ. One soft mode can dominate that part in a cell.", "known_error": "These weren't themselves checked against measurements. In 356 oxide cells both constants were a median 2% above those of a method in VASP, whose static constant erred by about 25% against measured oxides. That one was 1.6 to 1.8 times too high for five of nine films with much La or Zr, and only 0.4 to 0.6 of the four highest measured constants, those of Nb₂O₅, SrTa₂O₆, LaLuO₃ and a bismuth borate.", "electronic_dielectric_constant": 3.32, "static_dielectric_constant": 9.23, "mean_born_charges_e": {"Al": 2.77, "N": -2.26, "O": -1.95, "Si": 3.08}}, "run_times": ["r²SCAN+rVV10 relaxation, perturbation theory with a field and Allen–Feldman sums in our DFT code (100 atoms): 340 s on 16 vCPUs (AMD EPYC)."]}